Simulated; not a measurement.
{"formula": "MnAl3", "space_group": "Pmmn", "property": "relaxed structure and formation energy", "method": {"name": "r²SCAN", "program": "dft", "known_error": "On magnetic metals in our tests, it missed measured formation enthalpies by 0.08 eV per atom and volumes by 2% on average. Its competing phases and elements may have used any of our builds. Put on one zero, their energies agreed within 0.13 meV per atom in nine of ten, but about one magnetic run in fifty ended in another state."}, "notes": ["A learned potential took the relaxation's first steps, and DFT finished it. No distortion of lower symmetry was looked for, except any that an order of spins or orbitals brings, so the crystal may be unstable against one.", "The hull is built from a list of measured and predicted phases of these elements, in the same method. Most of those were relaxed by a learned potential and then loosely by DFT, which in a few left the potential's cell as it was.", "In our tests the cohesive energies of 22 transition metals missed by 0.4 eV per atom on average, and a compound carries its elements' errors in proportion.", "The states at the Fermi level are averaged over about 0.1 eV.", "A label such as Al1 counts that element's sites, in the structure's order.", "The formation energy is relative to antiferromagnetic δ-Mn (lower in r²SCAN than its usual form) and fcc Al.", "r²SCAN can give a metal moments that are too large, or that the real one lacks, and can choose the wrong order."], "structure": {"origin_choice": 2, "cell": {"a": 4.583, "b": 5.268, "c": 4.754}, "sites": [["Mn", "2a", 0.25, 0.25, 0.1501], ["Al", "2b", 0.25, 0.75, 0.1459], ["Al", "4e", 0.25, 0.0009, 0.6585]], "relaxed_in": "r²SCAN", "before_relaxation": {"source": "a calculated one from the Alexandria database", "space_group": "Pmmn", "origin_choice": 2, "cell": {"a": 4.542, "b": 5.265, "c": 4.756}, "sites": [["Mn", "2a", 0.25, 0.25, 0.1516], ["Al", "2b", 0.25, 0.75, 0.1415], ["Al", "4e", 0.25, 0.0015, 0.6574]]}}, "values": {"formation_energy_eV_per_atom": -0.203, "energy_above_hull_meV_per_atom": 20, "cohesive_energy_eV_per_atom": 3.7, "band_gap_eV": 0.0, "states_at_fermi_level_per_eV_per_atom": 0.21, "unenhanced_sommerfeld_coefficient_mJ_per_K2_per_mol_of_atoms": 0.49, "density_g_per_cm3": 3.93, "volume_Å3_per_atom": 14.35, "magnetic_order": "antiferromagnetic", "kind_of_order_is_decided_in_this_method": true, "net_moment_μB_per_formula_unit": 0.0, "dimensions_of_bonding": 3, "is_polar": false, "nearest_neighbours_Å": {"Al–Al": 2.62, "Mn–Al": 2.63}, "neighbours": {"Mn": "12 Al at 2.63 to 2.80 Å [anticuboctahedron]", "Al1": "4 Mn (2 at 2.63 and 2 at 2.69 Å) and 8 Al (2 at 2.67, 2 at 2.77 and 4 at 2.80 Å) [anticuboctahedron]", "Al2": "8 Al at 2.62 to 2.80 Å and 4 Mn (1 at 2.68, 1 at 2.75 and 2 at 2.80 Å) [anticuboctahedron]"}, "shortest_distances_of_other_pairs_Å": {"Mn–Mn": 3.77}, "lowest_mixture_of_other_formulas": [{"formula": "Mn3Al10", "space_group": "P6_3/mmc", "share_of_atoms": 0.867, "formation_energy_eV_per_atom": -0.214, "structure_is_from": "the Materials Project"}, {"formula": "Mn3Al5", "space_group": "I4/mmm", "share_of_atoms": 0.133, "formation_energy_eV_per_atom": -0.283, "structure_is_from": "Alexandria"}], "energy_above_that_mixture_meV_per_atom": 20}, "measured": ["Measured on MnAl3 (phase not stated): band gap 0 eV (metallic, no gap).", "Measured on MnAl3 (phase not stated): density 3.896 g/cm³ (X-ray).", "Measured on MnAl3 (phase not stated): formation enthalpy -15.3 kcal/mol, or -0.166 eV/atom (298 K).", "Measured on MnAl3 (phase not stated): formation enthalpy -15.3 kcal/mol (298 K)."], "notes_on_the_results": {"notes": ["Another structure of this formula, one built by analogy with a form of CrAl₃, in space group I4/mmm, lies 16 meV per atom below the crystal. That structure has a formation energy of −0.218 eV per atom and 14.2 Å³ per atom, and is listed with 4 atoms in its primitive cell. On its own mesh of k-points, that structure's gap is zero in r²SCAN.", "It has no gap, as the valence and conduction bands overlap, by at least 0.34 eV."]}, "run_times": {"relaxation_and_ground_state": ["The learned potential PET-OMat, first guess at the structure, which DFT may not use (8 atoms): 11 s on 4 vCPUs (AMD EPYC).", "r²SCAN single point, 10 runs (8 atoms): from 7 s (420 k-points, light settings) to 16 s (336 k-points, spin-polarised, light settings) on 4 vCPUs (AMD EPYC), summing to 2.2 min.", "r²SCAN single point, 13 runs (spin-polarised): from 5 s (16 atoms, 168 k-points, light settings) to 11 s (16 atoms, 392 k-points) on 16 vCPUs (AMD EPYC), summing to 1.7 min.", "r²SCAN relaxation, 3 runs (spin-polarised): from 9 s (8 atoms, 336 k-points, 5 steps) to 19 s (16 atoms, 6×6×6 k-mesh, 7 steps) on 16 vCPUs (AMD EPYC), summing to 46 s.", "r²SCAN single point with band energies, 3 runs (16 atoms, 392 k-points, spin-polarised): from 12 s (bands at 26 k-points) to 21 s (bands at 195 k-points) on 16 vCPUs (AMD EPYC), summing to 45 s.", "Together these used 61 vCPU-minutes."]}}